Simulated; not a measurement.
{"fragment": "O2", "formula": "O2", "covered_by": "cod*, 2 in the cell, or 1.3 a nm²", "abbreviations": {"cod": "1,5-cyclooctadiene, C8H12"}, "face": "Ru(0001)", "about": "Part of a network of reactions for the thermal atomic layer deposition of Ru on itself. The slab was cut from the crystal at rev-vdW-DF2's lattice (a = 2.711, c = 4.276 Å), and is 6.4 Å thick, with its lowest 50% of atoms held. In rev-vdW-DF2's tests of this slab with Cl, CO and an adatom, a finer k-mesh than the energies' moved an energy of adsorption by up to 0.01 eV (0.5%), a wider cell (where the site was the same) by 0.01 eV (0.6%), and more held layers by 0.07 eV (3.3%), where the percentages are of those energies' mean size.", "method": "Plane-wave PAW DFT in our DFT code. rev-vdW-DF2 made the structures and vibrations, from starts that learned potentials proposed, and r²SCAN+rVV10, optB88-vdW and RPBE are single points on those structures. optB88-vdW is close kin to rev-vdW-DF2, so their agreement shows little. RPBE has no dispersion, so it binds large fragments too weakly, to the slab and to each other. A star marks what is adsorbed. Energies are electronic, with no zero-point energy unless they say so. PET-MAD ran with D3 dispersion. The slab is Ru100, with its lowest 50 atoms held, in a cell of 1.59 nm² by 25 Å, with a dipole correction. Its k-mesh is 2×2 shifted for structures and 3×3 shifted for energies, which are extrapolated from a Gaussian smearing of 0.2 eV. Each energy had a search for lower electronic states. rev-vdW-DF2's also tested for a magnet, and the other methods have spin only where it found one. In a bond or a structure the slab's atoms are marked (s) and the layer's (l), and z is from the slab's highest atom under the layer alone. Atoms count as bonded within 1.22 times the sum of their covalent radii plus 0.1 Å, and hollows of different stacking aren't told apart. Wavenumbers are with the slab held still, so by the reduced mass the stretch of a bond to one of its atoms is too low, by up to about half where that atom is much the lighter. The layer is held still too, so the stretch of a heavy atom's bond to one of its light atoms can be several times too low. The layer's copies are spectators, and whatever the equation names is added to them. Every structure has that same count, which stay whole on the slab but are arranged anew, and its energy is taken against the layer alone, as its own search arranged it, which needn't be the lowest way. What is added can squeeze the spectators into the rest of a small cell, which can cost more than on a wide face at this coverage. Only a metal atom that is added, bare or in a complex, may bond to spectators, and not if one of its ligands is their like. Any other bond to one counts as another species, and so as another step. Whether such a layer would form, or last at a process's temperature, isn't tested here.", "the_layer_alone_in_rev-vdW-DF2": {"copies_by_their_bonds": {"C to 2 Ru (×4); H to 1 Ru (×4)": 1, "C to 1 Ru (×4); H to 1 Ru (×2)": 1}}, "known_errors": ["Against 9 binding energies of H, O and small molecules on Ru, Rh and Ir, derived from measurements, the mean absolute error was 0.33 eV (29% of the mean size) in rev-vdW-DF2, 0.49 (43%) in r²SCAN+rVV10, 0.33 (29%) in optB88-vdW and 0.29 (25%) in RPBE. In rev-vdW-DF2, all of them were too strong. RPBE's error is mostly that of NH₃ and two alkanes, which it binds too weakly or not at all. In rev-vdW-DF2, 7 differences between them of over 0.2 eV (0.61 on average) were 25% off, and 100% had the right sign. So rev-vdW-DF2 missed our pass mark (0.2 eV and 25%, with differences under 50% off and 85% right in sign). Trends between faces are barely tested. No measured case had a halogen, a precursor or a large ligand, or was on Mo or a compound.", "That check is of clean faces. Among spectators only two values were checked, water's binding among O on Ru and CO's barrier to burning among O on Rh (with 0.44 of a layer, against the measured 0.5), and the mean absolute error was 0.18 eV (20% of the mean size) in rev-vdW-DF2, 0.33 (37%) in r²SCAN+rVV10, 0.18 (21%) in optB88-vdW and 0.27 (30%) in RPBE. These are too few for a pass.", "A lower arrangement may exist. A fragment that is no step's reactant has seldom had such a start.", "Of 161 random states and tops on covered faces, a search twice as long from another seed found one lower by over 0.1 eV for 29 (18%), by 1.12 eV at most, and only a higher one for 25. It found one for 1 of the 2 that had none.", "In 14 random cases with no spin in the narrower cells, VASP's r²SCAN+rVV10 gave the saddles' heights over their two ends within 0.008 eV of this program's on average (1.0% of their mean size), and 0.04 eV at worst."], "search": "The learned potential PET-MAD relaxed 56 starts, and then 32 changes to the lowest. The starts brought the free molecule down onto the layer or into a hole in it, or took its poses from the clean face, so a lower form may lie behind a barrier. Some were set aside, as it broke up (6 starts). Another learned potential relaxed the lowest again. DFT relaxed 4 of the proposed structures.", "reaction": "O2(g) → O2*", "its_energy_eV": {"covered": {"rev-vdW-DF2": -2.22, "r²SCAN+rVV10": -2.14, "optB88-vdW": -2.21, "RPBE": -1.45, "range": "0.77 eV, 38% of their mean size (0.08 eV without RPBE)", "signs": "agree"}}, "in_rev-vdW-DF2": {"bonded": "O to 1 Ru (×2)", "bonds_to_the_slab_Å": {"O1–Ru(s)": [1.97], "O2–Ru(s)": [1.97]}, "own_bonds_Å": {"O1–O2": 1.45}, "bader_charge_e": -0.89, "bader_charges_e": {"O1": -0.45, "O2": -0.44}, "work_function_eV": {"the_layer_alone": 3.68, "with_it": 3.82}, "wavenumbers_cm-1": "90 150 226 406 502 598", "to_the_nearest_spectators_Å": ["O2–H(l) 2.59", "O1–H(l) 3.02"], "structure_Å": "O1 0.00 0.00 1.44; O2 -0.73 -1.25 1.45; Ru(s) 0.08 0.61 -0.43; Ru(s) -1.23 -1.67 -0.41; H(l) -3.24 -1.29 2.11; H(l) -0.95 2.87 1.39"}, "notes": ["So that value says nothing of the layer's effect, and isn't given."], "doubts": ["Some of these results are doubtful; see the notes after them."], "notes_on_the_results": {"doubts": ["In rev-vdW-DF2 3 of 4 starts of O2* didn't stay as they were. The lowest of those became 2 O*, 3.30 eV below the given state, which may be short-lived.", "On PET-MAD 6 of 56 starts of O2* broke up, so it may split where it reaches the slab, as most of those starts put it in a ready hole in the layer. Its state is only the lowest that stayed whole."]}, "run_times": ["a search for a fragment's layers with the learned potential PET-MAD (260 atoms): 7,534 s on 16 vCPUs (AMD EPYC).", "anneals by molecular dynamics, and relaxations with a learned potential, and not DFT (140 atoms): 61 s on one shared H100.", "relaxations with a learned potential, and not DFT, 2 runs (140 to 142 atoms): 1 to 2 s each on one shared H100.", "rev-vdW-DF2 relaxation of a slab in our DFT code, 9 runs (140 to 142 atoms): 224 to 893 s each on 16 vCPUs (AMD EPYC, Intel Xeon).", "rev-vdW-DF2 single point on a slab in our DFT code, with a search for lower electronic states, 3 runs (140 to 142 atoms): 154 to 1,774 s each on 16 vCPUs (AMD EPYC, Intel Xeon).", "a search for a fragment's poses with the learned potential PET-MAD (102 atoms): 189 s on 16 vCPUs (AMD EPYC).", "a search for a fragment's poses among spectators with the learned potential PET-MAD (142 atoms): 570 s on 16 vCPUs (Intel Xeon).", "r²SCAN+rVV10 single point on a slab in our DFT code, with a search for lower electronic states, 2 runs (140 to 142 atoms): 480 to 619 s each on 16 vCPUs (AMD EPYC, Intel Xeon).", "optB88-vdW single point on a slab in our DFT code, with a search for lower electronic states, 2 runs (140 to 142 atoms): 117 to 165 s each on 16 vCPUs (AMD EPYC).", "RPBE single point on a slab in our DFT code, with a search for lower electronic states, 2 runs (140 to 142 atoms): 106 to 120 s each on 16 vCPUs (AMD EPYC).", "rev-vdW-DF2 force constants of an adsorbate by finite differences in our DFT code (142 atoms): 958 s on 16 vCPUs (Intel Xeon)."]}